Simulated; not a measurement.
{"formula": "BaMg3Au", "space_group": "P2_1/m", "property": "Mössbauer parameters", "of": {"nucleus": "197Au"}, "method": {"name": "r²SCAN", "program": "dft", "known_error": "Those of linear gold(I) were 11 to 38% too small, and those of square-planar gold(III) up to 1.9 mm/s off, most of all where the measured one is near zero."}, "notes": ["Spin–orbit coupling is left out, which can move the gradients at and beside Au. In our tests it moved some heavy elements' by next to nothing, and Bi's in Bi₂Se₃ by over half.", "Where the asymmetry is near 1, the signs and Vzz's axis say little.", "The line was fitted to shifts from −1.47 to +2.45 mm/s, so one outside that range may be further off."], "structure": {"cell": {"a": 6.091, "b": 6.369, "c": 7.637, "beta": 113.14}, "sites": [["Ba", "2e", 0.2006, 0.25, 0.1416], ["Mg", "2e", 0.6722, 0.25, 0.6191], ["Mg", "4f", 0.2361, 0.0085, 0.697], ["Au", "2e", 0.6176, 0.25, 0.9652]], "relaxed_in": "r²SCAN", "starting_structure": "a calculated one from the Alexandria database"}, "values": {"sites": {"Au": {"isomer_shift_mm_per_s": null, "quadrupole_splitting_mm_per_s": 2.6, "Vzz_1e21_V_per_m2": 21.6, "asymmetry": 0.94, "Vzz_axis": "along a"}}}, "ground_state": {"method": "r²SCAN", "program": "dft", "energy_above_hull_meV_per_atom": 77, "magnetic_order": "none"}, "notes_on_the_results": {"notes": ["The parameters are for atoms at rest. Velocities are for the γ ray of 77.3 keV. The splitting has the sign of eQVzz, for the ground level's tabulated quadrupole moment Q of +547 mb (Stone, IAEA, INDC(NDS)-0833, 2021).", "At Au the isomer shift comes out as +5.88 mm/s.", "By Löwdin's projections in the DFT code, Au's d orbitals hold 9.77 electrons, and dxy + dx²−y² − (dxz + dyz)/2 − dz² is +0.01, with z along the axis of Vzz. These counts move charge from anions to cations, so they compare only between sites with like neighbours, and to about 0.03 electron. A positive imbalance makes Vzz more positive, but uneven p orbitals, which aren't counted, often outweigh it.", "The isomer shift is against a source in Pt, from the density at the nucleus by a straight line that is fitted to the measured shifts of 12 sites. It misses those by nearly a fifth of their range, so the shift isn't given as a value."]}, "run_times": {"this_property": ["r²SCAN single point with electric field gradients (10 atoms, 1,540 k-points): 1.9 min on 16 vCPUs (Intel Xeon).", "r²SCAN single point with electric field gradients on a coarser k-mesh as a check (10 atoms, 700 k-points): 57 s on 4 vCPUs (Intel Xeon).", "r²SCAN single point (10 atoms, 336 k-points): 18 s on 16 vCPUs (AMD EPYC).", "Together these used 39 vCPU-minutes."]}}